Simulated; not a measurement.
{"subject": "A step of wet etching: the Si–Si bond of SiH₃–SiH₃, attacked in water by H₂F₃⁻, with 3 further water molecules", "context": "The cluster is a free molecule that stands for one site of silicon, with no lattice to hold it. The etchant is met in concentrated HF. Clusters and etchants are crossed systematically, so this needn't be a workable etch, and one step's rate isn't a film's etch rate.", "cluster_smiles": "[SiH3:1][SiH3:2]", "etchant_smiles": "[F-:3].F.F", "numbered_atoms": "1 is the centre, 2 leaves it, and 3 or an atom like it attacks. Protons on N, O, S and halogens are free to move, so the names are of the starting forms.", "total_charge": -1, "method": {"search": "A learned potential (OrbMol-v2), with a correction for the solvent that we fitted to DFT, searched at random for the complexes, intermediates and saddles, with protons passing directly or by way of the other molecules. It kept only paths on which the named etchant breaks the named bond, though a water may bind the centre too, and which leave the cluster's other bonds whole. So an attack by another of the molecules, on another bond or on a capping group may be faster. Most of that search ran on a quicker network that we taught to copy the potential, which then refined the lowest. All structures are closed shells, so no path by way of radicals, or of the solid's own electrons and holes, was searched.", "structures_and_vibrations": "B3LYP-D4 in PySCF, in a C-PCM continuum of water with SMD's radii (but at least 2 Å for metals), then converged the lowest candidates, followed each saddle downhill to both its ends by relaxations in short steps, and gave the vibrations, by differences of its forces. Its basis is def2-SVP on H to F, and def2-TZVP on heavier atoms without the main groups' f functions, with diffuse functions on N, chalcogens and halogens. Every structure, vibration and energy here is from DFT or beyond. ", "energies": "Final energies are single points by PySCF, in the def2-TZVPD basis with density fitting, in SMD's continuum of water at 25 °C, with SMD18's radii for Br and I and at least 2 Å for each metal. Elements past Kr have def2's scalar-relativistic core potentials, and there is no other relativity, no spin–orbit coupling and no counterpoise correction. The second continuum is C-PCM, with 1.2 times the van der Waals radii (1.32 Å for H, and at least 2.4 Å for metals) and no surface tensions. The values in a vacuum are on the same structures. There most ions with two or more negative charges don't bind their last electrons, which only the basis holds in. CCSD(T) is a composite estimate of its basis limit in a vacuum, with ωB97M-V's solvation energy added: Hartree–Fock in quadruple zeta, MP2's correlation extrapolated from triple and quadruple zeta (both by PySCF), and Psi4's DLPNO-CCSD(T) less its local MP2 in triple zeta, with its normal cut-offs, but for a tight one on pairs and looser ones on triples. The bases are jun-cc-pV(n+d)Z for H, B to F and Al to Cl, cc-pwCVnZ for the d block, and aug-cc-pwCVnZ less its highest diffuse shell for the heavier p block, with core potentials from Cu on. The d block's outer cores and the heavier p block's d shells are correlated, and other cores are frozen. On 14 small reactions of ours, the local approximation was 0.014 eV (0.6% of their mean size) from canonical CCSD(T) on average, and at most 0.04 eV (3%), and bound every complex a little too weakly.", "charges_and_bond_orders": "Charges, Wiberg's bond orders (both in intrinsic atomic orbitals) and frontier levels are ωB97M-V's in SMD. Atoms are numbered by their lines in that point's own structure, and angles are in degrees.", "free_energies": "A free energy adds to each method's energy the zero-point and thermal terms of a rigid rotor and harmonic oscillator, with Grimme's free-rotor entropy for soft modes, at 1 mol/L. Each state is the lowest arrangement that was found for it, with no symmetry number or entropy of conformers, so values are for one bond. Changes of conformer and of hydrogen bonds, the moves of protons away from an intermediate's centre or within the reactants' and products' complexes, and a metal's uptake of water are all taken to be fast.", "barriers_and_rates": "The barrier is the largest rise in free energy along the path, from the separate reactants, their complex, or any intermediate that is reached before that rise's top. B3LYP-D4, with estimated thermal terms, judges which minima off the path are so reached. But where such a minimum seemed deep enough to raise the barrier, and its way in lay within about 30 kJ/mol of that top, ωB97M-V at 25 °C settles it for all methods. Every method's barrier is along the path that is lowest by ωB97M-V, which needn't be its own lowest. Rates are Eyring's, with no tunnelling or recrossing. The continuum is that of pure water at 25 °C at every temperature, which is a rough stand-in for a hot or concentrated bath, and its own entropy is counted in the energy. Bringing molecules together costs a gas's entropy here, so a barrier from the separate reactants probably grows too fast with temperature, by roughly 15 kJ/mol in 100 K, and these rates give no reliable activation energy."}, "known_errors": "These calculations missed their check against measurements, in every method. On 31 measured rates of molecules in water, ωB97M-V's barriers are 13 kJ/mol (17%) off on average, which is over a hundredfold in rate. It orders 49 of 53 clearly different pairs of molecules' rates rightly, but its differences are about as far off as the measured ones are large. Against 19 etch rates of Si, Ge and their compounds, each taken as one site's barrier, it's 27 kJ/mol (30%) off, and orders only 16 of 21 clear pairs rightly, so it doesn't predict selectivities. Its 22 activation energies are 30 kJ/mol (51%) too low on average. No molecule tested an oxidation, fluoride's attack on Si, or any bond of Si or Ge but Si–O, and nothing tested HfO₂, ZrO₂, a low-k film or any III–V compound but AlN. For Si–Si and Si–H bonds, ωB97M-V's barriers are 4 kJ/mol (5%) off on average against five etch rates of silicon, in baths with no oxidant. In our own tests, three new searches in place of the one, with an earlier and less thorough way of following them up, moved 102 barriers by 4 kJ/mol (6%) on average, 13 of them by over 10, and by at most 26. Converging and vibrating the structures again in a triple-zeta basis on every atom moved 21 smaller cases' barriers by 1.2 kJ/mol (1.4%) on average, and by at most 4. The forces leave out the grid's response. Adding it, on a finer grid, moved 34 structures' free energies by 0.3 kJ/mol on average (0.4% of a typical barrier), and by at most 3.", "separate_reactants": {"about": "The zero of every level is the cluster alone at 1 mol/L, and the etchant together with its waters at 1 mol/L, each in the continuum.", "cluster": {"centre": "Si1", "centre's_charge": 0.39, "centre's_neighbours": [{"atoms": "Si1–Si2", "group": "SiH₃, which leaves", "length_ang": 2.348, "bond_order": 1.01, "charge": 0.39}, {"atoms": "Si1–H3", "group": "H", "length_ang": 1.487, "bond_order": 0.96, "charge": -0.13, "angle_from_the_leaving_atom": 110}, {"atoms": "Si1–H4", "group": "H", "length_ang": 1.487, "bond_order": 0.96, "charge": -0.13, "angle_from_the_leaving_atom": 110}, {"atoms": "Si1–H5", "group": "H", "length_ang": 1.487, "bond_order": 0.96, "charge": -0.13, "angle_from_the_leaving_atom": 110}], "highest_filled_eV": -10.248, "lowest_empty_eV": 1.155}, "etchant_with_its_waters": {"molecules": "HF₂⁻ + HF + 3 H₂O", "highest_filled_eV": -11.493}}, "mechanism": "associative: the centre takes a new group, and the bond breaks afterwards", "lowest_path_found": [{"point": "the reactants' complex", "molecules": "Si₂H₆ + HF₂⁻ + HF + 3 H₂O", "free_energy_at_25_C_kJ_per_mol": {"ωB97M-V": 28.1, "PBE0-D3(BJ)": 28.2, "r²SCAN-D4": 27.4, "LC-ωPBE-D3(BJ)": 27.9, "CCSD(T)": 30.6, "ωB97M-V in C-PCM": 32.4}, "energy_without_thermal_terms_by_ωB97M-V_kJ_per_mol": -15.1, "centre": "Si1", "centre's_charge": 0.38, "centre's_neighbours": [{"atoms": "Si1–Si2", "group": "SiH₃, which leaves", "length_ang": 2.348, "bond_order": 1.01, "charge": 0.39}, {"atoms": "Si1–H9", "group": "H", "length_ang": 1.488, "bond_order": 0.96, "charge": -0.13, "angle_from_the_leaving_atom": 110}, {"atoms": "Si1–H10", "group": "H", "length_ang": 1.483, "bond_order": 0.96, "charge": -0.13, "angle_from_the_leaving_atom": 112}, {"atoms": "Si1–H11", "group": "H", "length_ang": 1.487, "bond_order": 0.96, "charge": -0.13, "angle_from_the_leaving_atom": 110}]}, {"point": "saddle 1", "what": "Between the two ends of its descents, Si1–F3 forms, H15 moves from O8 to F4 and H22 moves from F3 to O8.", "unstable_mode_per_cm": "136i", "that_mode_mostly_changes": ["Si1–F3", "F3–H22"], "free_energy_at_25_C_kJ_per_mol": {"ωB97M-V": 75.7, "PBE0-D3(BJ)": 77.1, "r²SCAN-D4": 75.6, "LC-ωPBE-D3(BJ)": 80.2, "CCSD(T)": 83.8, "ωB97M-V in C-PCM": 80.9}, "energy_without_thermal_terms_by_ωB97M-V_kJ_per_mol": 32.9, "centre": "Si1", "centre's_charge": 0.55, "centre's_neighbours": [{"atoms": "Si1–Si2", "group": "SiH₃, which leaves", "length_ang": 2.404, "bond_order": 0.91, "charge": 0.28}, {"atoms": "Si1–F3", "group": "F", "length_ang": 2.154, "bond_order": 0.18, "charge": -0.7, "hydrogen_bonds_accepted": 1, "angle_from_the_leaving_atom": 179}, {"atoms": "Si1–H9", "group": "H", "length_ang": 1.483, "bond_order": 0.93, "charge": -0.17, "angle_from_the_leaving_atom": 98}, {"atoms": "Si1–H10", "group": "H", "length_ang": 1.483, "bond_order": 0.93, "charge": -0.16, "angle_from_the_leaving_atom": 99}, {"atoms": "Si1–H11", "group": "H", "length_ang": 1.484, "bond_order": 0.93, "charge": -0.16, "angle_from_the_leaving_atom": 98}], "other_changing_bonds": [{"atoms": "F3–H22", "length_ang": 1.417, "bond_order": 0.21}, {"atoms": "F4–H15", "length_ang": 1.079, "bond_order": 0.47}, {"atoms": "O8–H15", "length_ang": 1.286, "bond_order": 0.35}, {"atoms": "O8–H22", "length_ang": 1.038, "bond_order": 0.63}], "other_imaginary_modes_counted_as_real_per_cm": ["18i"]}, {"point": "intermediate 1", "what": "an adduct", "molecules": "Si₂H₆F⁻ + 2 HF + 3 H₂O", "free_energy_at_25_C_kJ_per_mol": {"ωB97M-V": 62.5, "PBE0-D3(BJ)": 63.7, "r²SCAN-D4": 59.6, "LC-ωPBE-D3(BJ)": 71.4, "CCSD(T)": 73.3, "ωB97M-V in C-PCM": 71.4}, "energy_without_thermal_terms_by_ωB97M-V_kJ_per_mol": 8.0, "centre": "Si1", "centre's_charge": 0.63, "centre's_neighbours": [{"atoms": "Si1–Si2", "group": "SiH₃, which leaves", "length_ang": 2.442, "bond_order": 0.86, "charge": 0.22}, {"atoms": "Si1–F3", "group": "F", "length_ang": 1.921, "bond_order": 0.27, "charge": -0.68, "hydrogen_bonds_accepted": 1, "angle_from_the_leaving_atom": 177}, {"atoms": "Si1–H9", "group": "H", "length_ang": 1.491, "bond_order": 0.9, "charge": -0.19, "angle_from_the_leaving_atom": 92}, {"atoms": "Si1–H10", "group": "H", "length_ang": 1.489, "bond_order": 0.92, "charge": -0.18, "angle_from_the_leaving_atom": 96}, {"atoms": "Si1–H11", "group": "H", "length_ang": 1.49, "bond_order": 0.9, "charge": -0.19, "angle_from_the_leaving_atom": 93}]}, {"point": "saddle 2", "what": "Between the two ends of its descents, Si1–Si2 breaks, H16 moves from F4 to F5 and H17 moves from O6 to Si2.", "unstable_mode_per_cm": "155i", "that_mode_mostly_changes": ["Si2–H17", "O6–H17"], "free_energy_at_25_C_kJ_per_mol": {"ωB97M-V": 89.8, "PBE0-D3(BJ)": 95.9, "r²SCAN-D4": 86.3, "LC-ωPBE-D3(BJ)": 107.3, "CCSD(T)": 103.6, "ωB97M-V in C-PCM": 98.6}, "energy_without_thermal_terms_by_ωB97M-V_kJ_per_mol": 46.0, "centre": "Si1", "centre's_charge": 1.04, "centre's_neighbours": [{"atoms": "Si1–Si2", "group": "SiH₃, which leaves", "length_ang": 3.384, "bond_order": 0.12, "charge": -0.15}, {"atoms": "Si1–F3", "group": "F", "length_ang": 1.646, "bond_order": 0.58, "charge": -0.61, "hydrogen_bonds_accepted": 0, "angle_from_the_leaving_atom": 167}, {"atoms": "Si1–H9", "group": "H", "length_ang": 1.473, "bond_order": 0.92, "charge": -0.17, "angle_from_the_leaving_atom": 79}, {"atoms": "Si1–H10", "group": "H", "length_ang": 1.471, "bond_order": 0.92, "charge": -0.17, "angle_from_the_leaving_atom": 84}, {"atoms": "Si1–H11", "group": "H", "length_ang": 1.476, "bond_order": 0.91, "charge": -0.17, "angle_from_the_leaving_atom": 62}], "other_changing_bonds": [{"atoms": "Si2–H17", "length_ang": 2.054, "bond_order": 0.34}, {"atoms": "F4–H16", "length_ang": 1.139, "bond_order": 0.41}, {"atoms": "F5–H16", "length_ang": 1.145, "bond_order": 0.41}, {"atoms": "O6–H17", "length_ang": 1.099, "bond_order": 0.55}]}, {"point": "the products' complex", "molecules": "SiH₃F₂⁻ + SiH₄ + HF + 3 H₂O", "free_energy_at_25_C_kJ_per_mol": {"ωB97M-V": -75.9, "PBE0-D3(BJ)": -43.5, "r²SCAN-D4": -59.1, "LC-ωPBE-D3(BJ)": -55.9, "CCSD(T)": -69.2, "ωB97M-V in C-PCM": -70.4}, "energy_without_thermal_terms_by_ωB97M-V_kJ_per_mol": -128.5, "centre": "Si1", "centre's_charge": 1.1, "centre's_neighbours": [{"atoms": "Si1–Si2", "group": "SiH₄, which leaves", "length_ang": 4.252, "bond_order": 0, "charge": 0.57}, {"atoms": "Si1–F3", "group": "F", "length_ang": 1.863, "bond_order": 0.35, "charge": -0.62, "hydrogen_bonds_accepted": 2}, {"atoms": "Si1–F5", "group": "F", "length_ang": 1.743, "bond_order": 0.45, "charge": -0.69, "hydrogen_bonds_accepted": 0}, {"atoms": "Si1–H9", "group": "H", "length_ang": 1.484, "bond_order": 0.9, "charge": -0.22}, {"atoms": "Si1–H10", "group": "H", "length_ang": 1.485, "bond_order": 0.9, "charge": -0.22}, {"atoms": "Si1–H11", "group": "H", "length_ang": 1.484, "bond_order": 0.9, "charge": -0.22}]}], "barrier": {"at_25_C_kJ_per_mol": {"ωB97M-V": 89.8, "PBE0-D3(BJ)": 95.9, "r²SCAN-D4": 86.3, "LC-ωPBE-D3(BJ)": 107.3, "CCSD(T)": 103.6, "ωB97M-V in C-PCM": 98.6}, "range_over_the_methods_kJ_per_mol": 21.0, "that_range_as_percent_of_ωB97M-V's_barrier": 23, "by_ωB97M-V_it_runs": "from the separate reactants to saddle 2", "its_parts_by_ωB97M-V_kJ_per_mol": {"energy_in_a_vacuum": 28.7, "the_continuum": 17.3, "zero_point_energy": -2.3, "thermal_enthalpy": 1.3, "minus_T_times_entropy": 44.7}, "the_same_rise_by_the_structures'_B3LYP-D4_kJ_per_mol": 110.8}, "rates": [{"celsius": 25, "barrier_by_ωB97M-V_kJ_per_mol": 89.8, "log10_of_the_rate_per_second_with_1_mol_per_L_of_etchant": {"ωB97M-V": -2.9, "PBE0-D3(BJ)": -4.0, "r²SCAN-D4": -2.3, "LC-ωPBE-D3(BJ)": -6.0, "CCSD(T)": -5.4, "ωB97M-V in C-PCM": -4.5}, "log10_of_the_dilute_rate_constant_from_the_separate_reactants_by_ωB97M-V_L_per_mol_s": -2.9}, {"celsius": 80, "barrier_by_ωB97M-V_kJ_per_mol": 98.6, "log10_of_the_rate_per_second_with_1_mol_per_L_of_etchant": {"ωB97M-V": -1.7, "PBE0-D3(BJ)": -2.6, "r²SCAN-D4": -1.2, "LC-ωPBE-D3(BJ)": -4.3, "CCSD(T)": -3.8, "ωB97M-V in C-PCM": -3.0}}], "another_path": {"mechanism": "associative: the centre takes a new group, and the bond breaks afterwards", "points": ["the reactants' complex", "saddle 1", "intermediate 1", {"point": "saddle 3", "what": "Between the two ends of its descents, Si1–Si2 breaks.", "unstable_mode_per_cm": "36i", "that_mode_mostly_changes": ["Si1–Si2"], "free_energy_at_25_C_kJ_per_mol": {"ωB97M-V": 98.0, "PBE0-D3(BJ)": 100.2, "r²SCAN-D4": 93.8, "LC-ωPBE-D3(BJ)": 113.9, "CCSD(T)": 112.9, "ωB97M-V in C-PCM": 108.8}, "energy_without_thermal_terms_by_ωB97M-V_kJ_per_mol": 45.3, "centre": "Si1", "centre's_charge": 0.97, "centre's_neighbours": [{"atoms": "Si1–Si2", "group": "SiH₃, which leaves", "length_ang": 3.07, "bond_order": 0.3, "charge": -0.15}, {"atoms": "Si1–F3", "group": "F", "length_ang": 1.669, "bond_order": 0.52, "charge": -0.63, "hydrogen_bonds_accepted": 0, "angle_from_the_leaving_atom": 168}, {"atoms": "Si1–H9", "group": "H", "length_ang": 1.477, "bond_order": 0.9, "charge": -0.17, "angle_from_the_leaving_atom": 67}, {"atoms": "Si1–H10", "group": "H", "length_ang": 1.472, "bond_order": 0.92, "charge": -0.18, "angle_from_the_leaving_atom": 86}, {"atoms": "Si1–H11", "group": "H", "length_ang": 1.473, "bond_order": 0.92, "charge": -0.18, "angle_from_the_leaving_atom": 83}]}, {"point": "intermediate 2", "what": "an intermediate with the bond broken and a new group on the centre", "molecules": "SiH₃F + HF₂⁻ + SiH₃⁻ + H₃O⁺ + 2 H₂O", "free_energy_at_25_C_kJ_per_mol": {"ωB97M-V": 91.6, "PBE0-D3(BJ)": 96.7, "r²SCAN-D4": 88.4, "LC-ωPBE-D3(BJ)": 109.0, "CCSD(T)": 106.0, "ωB97M-V in C-PCM": 101.7}, "energy_without_thermal_terms_by_ωB97M-V_kJ_per_mol": 45.2, "centre": "Si1", "centre's_charge": 1.02, "centre's_neighbours": [{"atoms": "Si1–Si2", "group": "SiH₃, which leaves", "length_ang": 3.301, "bond_order": 0.16, "charge": -0.17}, {"atoms": "Si1–F3", "group": "F", "length_ang": 1.651, "bond_order": 0.56, "charge": -0.61, "hydrogen_bonds_accepted": 0, "angle_from_the_leaving_atom": 166}, {"atoms": "Si1–H9", "group": "H", "length_ang": 1.473, "bond_order": 0.92, "charge": -0.17, "angle_from_the_leaving_atom": 80}, {"atoms": "Si1–H10", "group": "H", "length_ang": 1.472, "bond_order": 0.92, "charge": -0.17, "angle_from_the_leaving_atom": 84}, {"atoms": "Si1–H11", "group": "H", "length_ang": 1.476, "bond_order": 0.9, "charge": -0.17, "angle_from_the_leaving_atom": 63}]}, {"point": "saddle 4", "what": "Between the two ends of its descents, H16 moves from F4 to F5 and H17 moves from O6 to Si2.", "unstable_mode_per_cm": "188i", "that_mode_mostly_changes": ["Si2–H17", "O6–H17"], "free_energy_at_25_C_kJ_per_mol": {"ωB97M-V": 89.0, "PBE0-D3(BJ)": 95.2, "r²SCAN-D4": 85.4, "LC-ωPBE-D3(BJ)": 106.6, "CCSD(T)": 102.8, "ωB97M-V in C-PCM": 97.8}, "energy_without_thermal_terms_by_ωB97M-V_kJ_per_mol": 46.0, "note": "By ωB97M-V, with the thermal terms, it lies under a neighbouring minimum, and so is no barrier from that side.", "centre": "Si1", "centre's_charge": 1.04, "centre's_neighbours": [{"atoms": "Si1–Si2", "group": "SiH₃, which leaves", "length_ang": 3.399, "bond_order": 0.12, "charge": -0.14}, {"atoms": "Si1–F3", "group": "F", "length_ang": 1.646, "bond_order": 0.58, "charge": -0.61, "hydrogen_bonds_accepted": 0, "angle_from_the_leaving_atom": 167}, {"atoms": "Si1–H9", "group": "H", "length_ang": 1.473, "bond_order": 0.92, "charge": -0.17, "angle_from_the_leaving_atom": 79}, {"atoms": "Si1–H10", "group": "H", "length_ang": 1.471, "bond_order": 0.92, "charge": -0.17, "angle_from_the_leaving_atom": 83}, {"atoms": "Si1–H11", "group": "H", "length_ang": 1.477, "bond_order": 0.91, "charge": -0.17, "angle_from_the_leaving_atom": 62}], "other_changing_bonds": [{"atoms": "Si2–H17", "length_ang": 2.047, "bond_order": 0.34}, {"atoms": "F4–H16", "length_ang": 1.14, "bond_order": 0.41}, {"atoms": "F5–H16", "length_ang": 1.143, "bond_order": 0.41}, {"atoms": "O6–H17", "length_ang": 1.102, "bond_order": 0.54}]}, "the products' complex"], "barrier_at_25_C_kJ_per_mol": {"ωB97M-V": 98.0, "PBE0-D3(BJ)": 100.2, "r²SCAN-D4": 93.8, "LC-ωPBE-D3(BJ)": 113.9, "CCSD(T)": 112.9, "ωB97M-V in C-PCM": 108.8}}, "net_reaction": {"about": "That bond's reaction with the neutral reagent, between separate molecules in the continuum with no explicit water, each at 1 mol/L but for water, which is pure. Against eight measured equilibria, ωB97M-V's net reactions are 28 kJ/mol (109%) too favourable for the four in which HF replaces a borate's OH, and 6 (47%) off on average for the rest. Against the NBS tables (Wagman et al., J. Phys. Chem. Ref. Data 11, Suppl. 2, 1982), ωB97M-V in SMD hydrates a lone HF 14 kJ/mol (43%) too weakly, and a water 4 kJ/mol (16%) too strongly, which by itself makes the side with HF too high.", "smiles": "F + [SiH3][SiH3] >> F[SiH3] + [SiH4]", "free_energy_at_25_C_kJ_per_mol": {"ωB97M-V": -116.2, "PBE0-D3(BJ)": -93.1, "r²SCAN-D4": -108.8, "LC-ωPBE-D3(BJ)": -101.3, "CCSD(T)": -111.1, "ωB97M-V in C-PCM": -117.5}, "energy_without_thermal_terms_by_ωB97M-V_kJ_per_mol": -111.5}, "other_saddles_or_held_points": {"about": "These are the structures' own B3LYP-D4 energies, with no thermal terms, above the reactants' complex. None is on the paths above.", "list": [{"between": ["the reactants' complex", "the products' complex"], "is_a_saddle": true, "energy_kJ_per_mol": 89.6, "changing_bonds_ang": ["Si–Si 3.46", "Si–H 1.95", "F–H 1.31", "F–H 1.04", "O–H 1.35", "O–H 1.16", "O–H 1.08"]}]}, "starts_in_the_search": 8805, "series": ["Si–SiH₃, with H or SiH₃ on the centre, in which what changes is the number of SiH₃ groups on the centre", "Si–SiH₃, with H or OH on the centre, in which what changes is the number of OH groups on the centre", "Si–SiH₃, with H or F on the centre, in which what changes is the number of F groups on the centre", "MH₃–M′H₃, in which what changes is the elements M and M′", "Si–SiH₃, with H or NH₂ on the centre, in which what changes is the number of NH₂ groups on the centre", "SiH₃–SiH₃ with each etchant"], "structures_ang": {"the separate cluster": ["Si 0.959 0.636 -0.232", "Si -0.959 -0.636 0.233", "H 0.786 1.385 -1.506", "H 1.211 1.614 0.860", "H 2.148 -0.247 -0.360", "H -1.225 -1.594 -0.873", "H -0.777 -1.407 1.492", "H -2.143 0.249 0.387"], "the reactants' complex": ["Si -0.232 -2.352 -0.397", "Si -0.893 -2.110 1.842", "F 0.488 3.396 2.406", "F 1.355 1.232 -2.875", "F -0.913 0.969 -2.817", "O 2.494 1.069 -0.488", "O 0.406 1.287 1.232", "O -1.808 1.180 -0.332", "H 0.491 -3.641 -0.565", "H 0.665 -1.251 -0.822", "H -1.425 -2.368 -1.285", "H -1.838 -0.976 2.007", "H -1.577 -3.353 2.292", "H 0.286 -1.886 2.719", "H 2.095 1.110 -1.393", "H 0.220 1.098 -2.851", "H 1.173 1.191 0.607", "H 2.881 0.183 -0.426", "H 0.452 2.512 1.898", "H -0.410 1.218 0.669", "H -2.395 0.432 -0.147", "H -1.517 1.062 -1.271"], "saddle 1": ["Si -0.760 -1.806 0.496", "Si -2.966 -0.929 0.875", "F 1.211 -2.611 0.169", "F 3.065 0.800 -0.454", "F 0.864 2.831 -3.427", "O 0.673 1.291 -1.562", "O -0.924 2.313 0.402", "O 3.135 -1.214 0.783", "H 0.008 -0.817 1.292", "H -0.724 -1.692 -0.982", "H -0.967 -3.154 1.080", "H -4.053 -1.650 0.139", "H -3.131 0.506 0.459", "H -3.391 -0.946 2.311", "H 3.093 -0.112 0.121", "H 0.792 2.197 -2.640", "H 1.547 1.111 -1.142", "H 0.098 1.664 -0.847", "H -1.189 3.228 0.217", "H -1.760 1.816 0.437", "H 3.062 -1.021 1.731", "H 2.317 -1.806 0.541"], "intermediate 1": ["Si -1.495 0.829 0.864", "Si -1.004 2.906 -0.324", "F -1.775 -0.840 1.773", "F 0.232 -3.365 -0.591", "F 2.366 -0.587 1.285", "O 2.022 0.421 -0.867", "O 0.458 -1.236 -2.261", "O 0.308 -2.348 1.556", "H -0.292 0.974 1.732", "H -2.823 1.251 1.388", "H -1.438 0.018 -0.385", "H -1.897 3.266 -1.478", "H 0.368 2.873 -0.954", "H -0.963 4.162 0.502", "H 1.425 -0.178 -1.406", "H 2.207 -0.133 0.368", "H 0.355 -2.036 -1.697", "H 1.559 1.275 -0.812", "H -0.512 -1.782 1.671", "H -0.424 -0.832 -2.274", "H 0.260 -2.918 0.372", "H 1.064 -1.719 1.538"], "saddle 2": ["Si -0.667 1.022 -1.669", "Si -2.994 -0.416 0.324", "F 0.164 1.807 -2.853", "F 2.724 1.368 -0.471", "F 3.076 -0.807 -1.069", "O -0.127 -0.723 1.563", "O 1.325 -2.340 0.155", "O 1.252 1.466 1.707", "H -0.652 1.935 -0.512", "H 0.059 -0.239 -1.452", "H -2.018 0.824 -2.230", "H -3.757 0.869 0.076", "H -3.834 -0.986 1.454", "H -3.521 -1.257 -0.821", "H 0.390 0.157 1.622", "H 2.902 0.286 -0.778", "H -1.068 -0.547 1.024", "H 0.441 -1.372 1.012", "H 2.016 -1.798 -0.310", "H 1.815 -2.965 0.712", "H 0.666 2.234 1.631", "H 1.809 1.481 0.884"], "the products' complex": ["Si 2.565 -1.039 0.732", "Si -0.271 2.075 1.319", "F 0.818 -0.823 0.121", "F 0.081 2.286 -2.750", "F 4.199 -1.236 1.305", "O -2.770 -0.632 -1.312", "O -1.591 -1.661 0.946", "O -0.252 -0.049 -2.189", "H 2.954 0.038 -0.214", "H 2.489 -2.443 0.254", "H 2.061 -0.697 2.085", "H 1.079 2.216 0.724", "H -1.240 1.632 0.292", "H -0.703 3.396 1.847", "H -0.236 1.103 2.437", "H -1.202 -0.235 -1.970", "H -2.447 -1.035 -0.467", "H -3.205 -1.356 -1.788", "H -0.673 -1.367 0.737", "H -1.827 -1.184 1.756", "H -0.063 1.315 -2.496", "H 0.235 -0.303 -1.368"], "saddle 3": ["Si -0.874 0.506 -1.775", "Si -2.994 -0.339 0.279", "F 0.004 1.057 -3.084", "F 2.707 1.912 0.173", "F 2.978 0.085 -1.169", "O -0.006 -0.890 1.418", "O 1.671 -1.959 -0.177", "O 1.051 1.317 2.109", "H -2.244 0.919 -2.140", "H -0.255 1.247 -0.664", "H -0.610 -0.943 -1.823", "H -3.838 -1.067 -0.748", "H -3.757 0.968 0.361", "H -3.523 -1.006 1.540", "H 0.421 0.009 1.714", "H 2.845 1.001 -0.508", "H -0.876 -0.668 0.911", "H 0.654 -1.344 0.758", "H 1.204 -2.394 -0.907", "H 2.172 -1.208 -0.595", "H 1.703 1.571 1.402", "H 1.568 1.225 2.924"], "intermediate 2": ["Si -0.549 1.016 -1.651", "Si -2.967 -0.359 0.126", "F 0.369 1.786 -2.788", "F 2.785 1.302 -0.292", "F 3.168 -0.898 -0.769", "O -0.176 -0.689 1.618", "O 1.335 -2.375 0.398", "O 1.246 1.441 1.827", "H -0.546 1.923 -0.491", "H 0.133 -0.269 -1.427", "H -1.871 0.883 -2.295", "H -3.771 0.900 -0.135", "H -3.827 -0.963 1.226", "H -3.444 -1.208 -1.037", "H 0.365 0.183 1.704", "H 2.980 0.204 -0.539", "H -1.032 -0.500 1.017", "H 0.412 -1.370 1.118", "H 0.836 -2.831 -0.298", "H 2.032 -1.850 -0.078", "H 0.690 2.231 1.742", "H 1.832 1.444 1.024"], "saddle 4": ["Si -0.660 1.023 -1.669", "Si -2.993 -0.411 0.345", "F 0.170 1.799 -2.859", "F 2.700 1.384 -0.463", "F 3.056 -0.778 -1.109", "O -0.121 -0.748 1.556", "O 1.333 -2.340 0.119", "O 1.253 1.446 1.732", "H -0.616 1.927 -0.506", "H 0.046 -0.252 -1.466", "H -2.021 0.853 -2.215", "H -3.748 0.885 0.127", "H -3.825 -0.995 1.473", "H -3.536 -1.227 -0.810", "H 0.394 0.133 1.629", "H 2.879 0.307 -0.793", "H -1.068 -0.562 1.024", "H 0.446 -1.384 0.992", "H 2.012 -1.787 -0.349", "H 1.835 -2.959 0.670", "H 0.662 2.212 1.669", "H 1.804 1.473 0.905"]}, "run_times": ["search by a learned potential (OrbMol-v2) plus a model of solvation, 3 runs (14 to 22 atoms): 235 to 1,232 s each on 16 vCPUs (AMD EPYC).", "convergence of saddles, with the descents to their ends, by B3LYP-D4 in C-PCM water, in PySCF, 6 runs (22 atoms): 208 to 1,232 s each on 8 vCPUs (Intel Xeon).", "relaxation of the lowest candidates by B3LYP-D4 in C-PCM water, in PySCF, 6 runs (22 atoms): 122 to 571 s each on 8 vCPUs (AMD EPYC, Intel Xeon).", "vibrations by B3LYP-D4 in C-PCM water, in PySCF, 8 runs (22 atoms): 240 to 442 s each on 16 vCPUs (AMD EPYC, Intel Xeon).", "def2-TZVPD single points in PySCF, in four functionals in SMD water, and in ωB97M-V also in C-PCM and a vacuum, 16 runs (2 to 22 atoms): 11 to 649 s each on 4 vCPUs (AMD EPYC, Intel Xeon).", "search by a learned potential (OrbMol-v2) plus a model of solvation, 4 runs (2 to 8 atoms): 11 to 21 s each on 4 vCPUs (AMD EPYC).", "relaxation of the lowest candidates by B3LYP-D4 in C-PCM water, in PySCF, 9 runs (2 to 14 atoms): 12 to 152 s each on 4 vCPUs (AMD EPYC).", "vibrations by B3LYP-D4 in C-PCM water, in PySCF, 6 runs (2 to 14 atoms): 7 to 282 s each on 4 vCPUs (AMD EPYC)."]}